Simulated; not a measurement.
{"formula": "Ca3YV4O12", "space_group": "Pm", "property": "plasma frequency and Fermi velocity", "method": {"name": "r²SCAN+U (U = 1 eV on V)", "program": "The DFT code and BoltzTraP2 26.3.1", "known_error": "In our tests on 28 metals, its plasma frequencies missed the measured ones by 13% in the median and were mostly too high, most of all in the magnets Fe and FeSn, at 1.7 and 2.6 times the measured."}, "notes": ["BoltzTraP2 interpolated the bands from 1288 irreducible k-points. The sums over the Fermi surface are at 300 K, without spin–orbit coupling. The plasma frequency is Drude's, unscreened. All electrons are taken to have one mean free path λ, which isn't calculated. Correlations that make electrons heavier are left out.", "These figures depend on the U, and this method can leave a real Mott insulator metallic.", "These are the figures of the magnetic order that is given, and can change much with that order.", "The remaining notes are on the crystal's structure and ground state.", "r²SCAN+U can choose the wrong magnetic order, or give one to a crystal that really has none.", "A U can give moments to a compound with one d electron that really has none, as it does the metal SrVO₃, and VO₂, whose ions really pair."], "caution": "Some of these results are doubtful; see the notes after them.", "structure": {"cell": {"a": 5.288, "b": 7.635, "c": 5.374, "beta": 90.23}, "sites": [["Ca", "1a", 0, 0, 0], ["Ca", "1a", 0.485, 0, 0.497], ["Ca", "1b", 0.5034, 0.5, 0.5844], ["Y", "1b", 0.982, 0.5, 0.0937], ["V", "2c", 0.4904, 0.2476, 0.0382], ["V", "2c", 0.9955, 0.2477, 0.5413], ["O", "1a", 0.5699, 0, 0.0636], ["O", "1a", 0.9156, 0, 0.5639], ["O", "1b", 0.0715, 0.5, 0.5132], ["O", "1b", 0.4012, 0.5, 0.0203], ["O", "2c", 0.1939, 0.2146, 0.2545], ["O", "2c", 0.2948, 0.2109, 0.7566], ["O", "2c", 0.6998, 0.2949, 0.3189], ["O", "2c", 0.7973, 0.2959, 0.8299]], "relaxed_in": "r²SCAN+U (U = 1 eV on V)", "starting_structure": "a guess, made by putting other elements into another crystal's structure, and relaxing or resizing it with learned potentials"}, "values": {"plasma_frequency_eV": 1.66, "rms_fermi_velocity_1e5_m_per_s": 3.5, "resistivity_times_mean_free_path_1e-16_ohm_m2": 62.5, "lowest_plasma_frequency_eV": 0.01, "highest_plasma_frequency_eV": 2.2, "resistivity_times_mean_free_path_along_best_axis_1e-16_ohm_m2": 36.9, "resistivity_times_mean_free_path_along_worst_axis_1e-16_ohm_m2": null}, "ground_state": {"method": "r²SCAN+U", "program": "dft", "energy_above_hull_meV_per_atom": 1, "magnetic_order": "antiferromagnetic"}, "notes_on_the_results": {"notes": ["The plasma frequency is 2.20 eV at 10° from the normal to the ab plane, 1.86 at 10° from a and 0.01 along b, with a root mean square of 1.66. On their own k-mesh, these sums have 0.094 states per eV and atom at the Fermi level.", "The resistivity times λ is 36.9 × 10⁻¹⁶ Ω m² at 8° from the normal to the ab plane, 47.9 at 8° from a and over 100000 along b, with a harmonic mean of 62.5. A product of over 999 isn't given as a value, since it is only rough, and the k-mesh's noise can make it far too low.", "A plasma frequency under 0.2 eV may be mostly the k-mesh's noise.", "The remaining notes are on the crystal's structure and ground state.", "Against the structure on which the magnetic orders were first compared, the lowest one's relaxation strains the crystal by up to 1.4% and shifts atoms by up to 0.05 Å.", "The crystal comes out as a metal with its U, which suits insulators: a U favours moments, and an order of charges or orbitals that would open a gap can be missed."]}, "run_times": {"this_property": ["r²SCAN+U single point with band energies, 6 runs (20 atoms, 420 k-points, spin-polarised): from 2.0 min (bands at 176 k-points) to 3.4 min (bands at 644 k-points) on 16 vCPUs (AMD EPYC), summing to 15 min.", "BoltzTraP2, band interpolation and Boltzmann transport, 3 runs (20 atoms, 4 bands): from 2 s (176 irreducible k-points) to 8 s (1,288 irreducible k-points) on 4 vCPUs (Intel Xeon), summing to 12 s.", "Together these used 4.0 vCPU-hours."]}}